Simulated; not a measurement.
{"formula": "LaRh2Ge2", "space_group": "I4/mmm", "property": "Bader charges", "method": {"name": "r²SCAN, with Bader's analysis of the density", "program": "our DFT code", "known_error": "In our tests on over 100 crystals, our DFT code's and VASP's mean charges of an element differed by 0.01 e in the median, and by about 0.3 e at most, in perchlorates, where our DFT code's match a calculation with all the electrons."}, "notes": ["A Bader charge is not an oxidation state: in a salt it's usually smaller, and in an alloy it also counts how the atoms share the space.", "Our own script averages the atoms' charges, and gives any maximum of the density on a bond between two like atoms of a non-metal or metalloid to those atoms.", "Electrons between the atoms, as in an electride, count as an atom's unless the density has a maximum there."], "caution": "The crystal's structure or ground state is in some doubt; see the notes after the results.", "structure": {"cell": {"a": 4.187, "c": 10.662}, "sites": [["La", "2a", 0, 0, 0], ["Rh", "4d", 0, 0.5, 0.25], ["Ge", "4e", 0, 0, 0.3715]], "relaxed_in": "r²SCAN", "starting_structure": "a calculated one from the Materials Project"}, "values": {"mean_charges_e": {"La": 1.57, "Rh": -0.64, "Ge": -0.15}, "mean_basin_volumes_Å3": {"La": 21.2, "Rh": 18.8, "Ge": 17.3}}, "ground_state": {"method": "r²SCAN", "program": "our DFT code", "energy_above_hull_meV_per_atom": 0, "magnetic_order": "none"}, "notes_on_the_results": {"notes": ["The remaining notes are on the crystal's structure and ground state.", "Learned potentials relaxed some other structures of this formula and put them higher, and DFT didn't calculate them, so one may still be lower."]}, "run_times": {"this_property": ["Our DFT code, r²SCAN single point with Bader charges (5 atoms, 972 k-points): 22 s on 4 vCPUs (AMD EPYC)."]}}